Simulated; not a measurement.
{"formula": "HoCdRhO4", "space_group": "Imma", "property": "band gap", "method": {"name": "HSE06, without phonons or spin–orbit coupling", "program": "our DFT code", "known_error": "In our tests on 13 compounds of Ru, Rh or Os without moments, to which it gave under 2.3 eV, HSE06's gap was always wider than the measured one, by 0.35 eV on average."}, "notes": ["Real 4f levels can lie within the gap, and absorb light below it.", "Coordinates of k are in the reciprocal axes of the conventional cell.", "The remaining notes are on the crystal's structure and ground state.", "Ho is calculated as trivalent, with its 4f electrons held in the core, so their moment and levels are left out. Its PAW file is pslibrary's, regenerated with an added f projector that was set by agreement with VASP."], "structure": {"cell": {"a": 6.459, "b": 6.713, "c": 8.672}, "sites": [["Ho", "4a", 0, 0, 0], ["Cd", "4e", 0, 0.25, 0.6199], ["Rh", "4c", 0.25, 0.25, 0.25], ["O", "8h", 0, 0.0497, 0.2579], ["O", "8i", 0.2223, 0.25, 0.011]], "relaxed_in": "r²SCAN", "starting_structure": "a calculated one from the Alexandria database"}, "values": {"band_gap_eV": 1.88, "gap_type": "direct", "valence_top_at": "zone-boundary point k = (0, 0, 1)", "conduction_bottom_at": "zone-boundary point k = (0, 0, 1)", "least_direct_gap_eV": 1.88}, "ground_state": {"method": "r²SCAN", "program": "our DFT code", "energy_above_hull_meV_per_atom": 91, "band_gap_eV": 0.53, "magnetic_order_without_4f_moments": "none"}, "run_times": {"this_property": ["Our DFT code, HSE06 single point with band energies (14 atoms, 75 k-points, bands at 2 k-points): 71 s on 16 vCPUs (Intel Xeon)."]}}